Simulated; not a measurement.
{"formula": "Ti4MoC4N", "space_group": "R-3m", "property": "optical response and colour of a metal", "method": {"name": "r²SCAN", "program": "dft", "known_error": "In our tests on 21 metals, its reflectance near 633 nm missed the measured one by 4 percentage points in the median, but by 19 to 28 in copper, TiN and AuAl₂, and in an earlier test by 38 in VN."}, "notes": ["The spectrum is that of independent particles, without local fields or spin–orbit coupling. The free electrons' damping isn't calculated, but taken as 0.1 eV. The transitions between bands are smeared by 0.1 eV, and their lifetimes, which would smooth peaks and dips, are left out.", "A reflectance is a flat surface's at normal incidence, and the colour is that of its mirror reflection in daylight. They and ε are means over polarisations. The film is free-standing and has that mean ε, and the sunlight is AM1.5G. The sphere is far smaller than the wavelength, and a value for a range is a mean over photon energy. The dip is the lowest clear local minimum from 390 to 750 nm, and its place is only rough.", "The lowest plasmon is taken as the first energy at which ε₁ rises through zero with an ε₂ under 2, or under 5 if that zero is sharp. The strongest peak of energy loss can lie far higher. Over 8 eV ε₁ often grazes zero, so the plasmon can be many eV wide, and another zero could have counted. Its energy hasn't been tested against measurement."], "structure": {"cell": {"a": 3.044, "c": 37.429}, "sites": [["Ti", "6c", 0, 0, 0.1999], ["Ti", "6c", 0, 0, 0.4005], ["Mo", "3a", 0, 0, 0], ["C", "6c", 0, 0, 0.1009], ["C", "6c", 0, 0, 0.2995], ["N", "3b", 0, 0, 0.5]], "relaxed_in": "r²SCAN", "starting_structure": "a calculated one, made by putting other elements into a structure from the Materials Project or the Crystallography Open Database and relaxing it with the learned potential PET-OMat"}, "values": {"unscreened_plasma_energy_of_free_electrons_eV": 4.18, "least_unscreened_plasma_energy_over_polarisations_eV": 3.71, "polarisation_of_plasmon_and_onset": "across c", "lowest_plasmon_eV": 12.6, "interband_onset_eV": null, "reflectance_percent": {"450 nm": 42, "550 nm": 37, "633 nm": 37, "650 nm": 37}, "permittivity_at_633_nm": {"ε1": 4.9, "ε2": 10}, "dip_in_reflectance": {"wavelength_nm": 660, "reflectance_percent": 37}, "interband_ε2": {"0.5 eV": 72, "0.75 eV": 48, "1 eV": 25, "1.25 eV": 16, "1.5 eV": 10, "2 eV": 10, "3 eV": 16, "5 eV": 11}, "colour_CIELAB": {"L*": 68, "a*": 2, "b*": -5, "C*": 6}, "sunlight_absorbed_by_an_opaque_piece_percent": 47, "daylight_through_a_10_nm_film_percent": 38, "width_of_hyperbolic_range_eV": 0.0, "absorption_of_a_small_sphere_in_water_um2_per_um3": {"400 to 700 nm": 11, "700 to 1350 nm": 9.4}, "mean_interband_ε2_from_800_to_2500_nm": 32}, "ground_state": {"method": "r²SCAN", "program": "dft", "energy_above_hull_meV_per_atom": 57, "magnetic_order": "none"}, "notes_on_the_results": {"notes": ["The free electrons' plasma energy is 4.18 eV (4.4 across c and 3.7 along c). The plasmon is given for light polarised across c, where the crystal conducts best. That polarisation's ε₁ first rises through zero at 1.63 eV, but with an ε₂ of 12 that is too damped to count as a plasmon. The lowest zero that is sharp, or has little loss, is the plasmon at 12.60 eV.", "Up to 8 eV, the mean ε₂ of the transitions between bands has a local peak of 22 at 3.3 eV. For light polarised across c, the ε₂ of the transitions between bands is already over 1 at 0.3 eV, the lowest energy that is looked at, so no onset is given. A clear window, in which it stays under 1 just above the plasmon, is looked for only where the plasmon lies under 5 eV.", "At 633 nm, by axis, ε is 4.4 + 12i across c and 5.9 + 7.1i along c. Depending on the polarisation, it reflects 40% across c and 30% along c, a contrast of 10 points.", "Between 0.5 and 5 eV, a small sphere of it in water absorbs with its most prominent peak at 1.56 eV, where its cross-section for each volume is 17 μm² per μm³ and ε is −2.3 + 7.0i for the polarisation that absorbs most. By 5 eV that cross-section has risen further, to 41. The sphere's plasmon needs ε₁ near −3.5 and a small ε₂.", "From 3.91 eV to 4.21 eV, ε₁ is negative for one polarisation and positive for another, and that is the widest of several such stretches. But to count as hyperbolic it has to be larger in size than ε₂ in both, and no such range is 0.05 eV wide. Within that stretch it comes nearest at 4.08 eV, where ε is −0.49 + 13i across c and 1.7 + 12i along c."]}, "run_times": {"this_property": ["r²SCAN single point with independent-particle optics (10 atoms, 675 k-points, 103 bands, k·p interpolation between the k-points): 83 s on 4 vCPUs (AMD EPYC)."]}}